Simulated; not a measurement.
{"formula": "Ba3Gd4O9", "space_group": "R3", "property": "surface energy and band edges", "of": {"face": "(1 0 -1 1)", "terminations": ["half a plane of Gd, with Gd at 0.66 Å, O at 0.78 Å and O at 1.40 Å beneath it as cut", "half a plane of Gd, with BaO at 0.73 Å, O at 0.93 Å, O at 1.38 Å, BaO at 1.55 Å, Gd at 2.28 Å, Gd at 2.94 Å, O at 3.02 Å and BaO2 at 3.73 Å beneath it as cut"]}, "method": {"name": "r²SCAN on a slab, with HSE06 for the band edges that are marked so", "program": "dft"}, "notes": ["The cut leaves half of one plane on each side, and a face that ends in a whole plane can have very different values.", "The slab's two sides differ, so its energy and stress are their means, and any pair of numbers is in the order of the terminations.", "The slab is bare and stoichiometric. A learned potential (PET-OMat, with Tb for Gd) chose its cut and starting positions, from which r²SCAN relaxed it, with its middle held.", "The remaining notes are on the crystal's structure and ground state.", "The gap in r²SCAN is typically 20 to 30% too narrow, by our tests.", "r²SCAN can choose the wrong magnetic order, or give one to a crystal that really has none."], "caution": "Some of these results are doubtful; see the notes after them.", "values": {"mean_surface_energy_J_per_m2": null, "ionisation_energy_eV": null, "electron_affinity_eV": null}, "structure": {"cell": {"a": 6.165, "c": 25.827}, "sites": [["Ba", "3a", 0, 0, 0], ["Ba", "3a", 0, 0, 0.1676], ["Ba", "3a", 0, 0, 0.5784], ["Gd", "3a", 0, 0, 0.3024], ["Gd", "3a", 0, 0, 0.4282], ["Gd", "3a", 0, 0, 0.7397], ["Gd", "3a", 0, 0, 0.8661], ["O", "9b", 0.0151, 0.4304, 0.0289], ["O", "9b", 0.0939, 0.759, 0.9174], ["O", "9b", 0.1023, 0.3449, 0.4747]], "relaxed_in": "r²SCAN", "starting_structure": "a calculated one from the Open Quantum Materials Database", "slab": {"atoms": 96, "thickness_A": 15.7, "surface_cell": {"a": 9.32, "b": 12.33, "gamma": 70.7}}}, "ground_state": {"method": "r²SCAN", "program": "dft", "energy_above_hull_meV_per_atom": 33, "magnetic_order": "ferrimagnetic", "kind_of_order_is_decided_in_this_method": false}, "notes_on_the_results": {"notes": ["The slab, or the cell that it's set against, may not have kept the crystal's state of spins and orbitals, since the slab has under a quarter of that cell's gap. So its figures are unreliable, and none is given as a value.", "The cut breaks 9.2 Gd–O (2.23 to 2.50 Å) and 7.4 Ba–O (2.63 to 2.82 Å) bonds per nm², besides 5.5 Ba–O (3.54 to 3.64 Å) contacts, for the two new faces together.", "The remaining notes are on the crystal's structure and ground state.", "The magnetic order is undecided, since the lowest states are too close to rank with confidence. Its opposed Gd moments are equal, as in an antiferromagnet, and it counts as ferrimagnetic only because no symmetry relates their sites."], "on_the_method": {"known_error": "None applies, since it gives no value."}}, "run_times": {"this_property": ["The learned potential PET-OMat, first guess at the structure, which DFT may not use (16 atoms): 13 s on 4 vCPUs (AMD EPYC).", "The learned potential PET-OMat, screening and relaxations of candidate slabs, 4 runs (at most 96 atoms): from 70 s (1 face) to 5.0 min (14 faces) on 16 vCPUs, summing to 10 min.", "r²SCAN single point, 16 runs (spin-polarised): from 39 s (48 atoms, 4 k-points, cell with vacuum) to 17 min (64 atoms, 30 k-points, cell with vacuum) on 16 vCPUs (Intel Xeon), summing to 83 min.", "r²SCAN single point, 3 runs (16 atoms, spin-polarised): from 77 s (48 k-points) to 1.7 min (60 k-points) on 4 vCPUs (Intel Xeon), summing to 4.6 min.", "r²SCAN single point, 4 runs (spin-polarised, cell with vacuum): from 13 min (80 atoms, 45 k-points) to 29 min (96 atoms, 30 k-points) on 32 vCPUs (Intel Xeon), summing to 73 min.", "r²SCAN single point, unfinished (48 atoms, 16 k-points, spin-polarised, cell with vacuum): 5.0 h on 16 vCPUs (Intel Xeon).", "r²SCAN relaxation in a fixed cell, 7 runs (spin-polarised, cell with vacuum): from 2.0 min (48 atoms, 6 k-points, 9 steps) to 15 min (96 atoms, 12 k-points, 7 steps) on 16 vCPUs (Intel Xeon), summing to 43 min.", "HSE06 single point with band energies (16 atoms, 25 k-points, bands at 3 k-points, spin-polarised): 91 s on 16 vCPUs (Intel Xeon).", "r²SCAN single point with band energies, 2 runs (16 atoms, bands at 1 k-point, spin-polarised): 27 s (25 k-points) and 29 s (32 k-points) on 4 vCPUs (Intel Xeon).", "r²SCAN single point with band energies, 2 runs (80 atoms, 8 k-points, bands at 17 k-points, spin-polarised, cell with vacuum): 7.8 to 8.9 min each on 16 vCPUs (Intel Xeon).", "HSE06 single point, 2 runs (spin-polarised, cell with vacuum): 3.6 min (48 atoms, 4 k-points) and 28 min (64 atoms, 6 k-points) on 16 vCPUs (Intel Xeon).", "Together these used 169 vCPU-hours.", "These runs were for 7 cuts of its faces together."]}}